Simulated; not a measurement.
{"series": "Si–Si + H₂O → Si–OH + H–Si, at the vacancy that O149 leaves in a stack of orthorhombic HfO₂(100) on amorphous SiO₂, and in stacks of the same bonding, by the share of Zr among Hf and Zr", "what_changes": "the share of Zr among Hf and Zr", "about": "These values are gathered from the members' own records, and the series may have further members that aren't given here. A pair of members is compared in the methods that have both. The methods disagree on it if two put it in opposite orders, each by more than any stated margin, and it's otherwise too close to tell if one is within that margin. Signs are counted likewise. A percentage is null where the mean size is within the margin. Agreement between methods doesn't show that they're right.", "quantities": [{"quantity": "the barrier from the start, in eV", "methods_and_checks": ["Plane-wave PAW DFT, with waves that fade out about a cutoff of 510 eV and end at 561, the one k-point (¼, ¼, ¼) and 0.01 eV of Gaussian smearing. A learned potential proposed each route, and r²SCAN and HSE06 each relaxed its ends and its elastic band, unless a member's note says otherwise. The other hybrids are single points on HSE06's path, and the other functionals on r²SCAN's. Each member has its own lowest route, so the partner atoms can differ, as well as what the series changes. A route has a start and an end. Each is this route's own local minimum, with the reactants or the products side by side, and their lowest form can lie well under it. A site alone was relaxed once from the clean stack's structure, with no search for lower forms. Against 10 measured activation energies of H₂'s reaction with dangling bonds and of the H's loss, with zero-point terms, HSE06 was 0.35 eV off on average (16% of their size). That missed our marks, but beat predicting no change between like cases. The others' mean misses were: HISS 0.36 eV (17%), r²SCAN 0.39 eV (18%). At the Si and Ge of a channel, its barriers counted from H₂ in the gas were on average 0.33 eV too low (21%), and its energies to free an H atom 0.48 eV too high (18%). Some of the measured barriers count from H₂ dissolved in the oxide, which could move that first error by 0.1 eV (6%) either way. Those are all in Si, SiGe, SiC or SiO₂, and no other material's, passivant's or step's energy was checked."], "members": [{"member": "0%: a vacancy of O, with orthorhombic HfO₂", "note": "The two functionals' paths differ, so only the values on HSE06's are given here. In HSE06 and r²SCAN an atom over 5 Å away moves by over 0.4 Å between the ends, so the energies may include a change in the stack itself. In r²SCAN another route's end, with the products placed otherwise, lies 0.09 eV under this one's, so the barrier from there is that much higher. HSE06's start relaxed to another structure than r²SCAN's, with an atom over 0.7 Å away, so their reaction energies and the barriers from there can't be compared.", "HSE06": 1.41, "HISS": 1.57}, {"member": "50%: a vacancy of O, with orthorhombic Hf₀.₅Zr₀.₅O₂", "note": "The two functionals' paths differ, so only the values on HSE06's are given here. In HSE06 and r²SCAN an atom over 5 Å away moves by over 0.4 Å between the ends, so the energies may include a change in the stack itself. In r²SCAN another route's end, with the products placed otherwise, lies 0.10 eV under this one's, so the barrier from there is that much higher. HSE06's start relaxed to another structure than r²SCAN's, with an atom over 0.7 Å away, so their reaction energies and the barriers from there can't be compared.", "HSE06": 1.4, "HISS": 1.57}], "agreement": {"margin": 0.05, "HISS against HSE06": {"on_each_member's_sign": {"agree": 2, "disagree": 0}, "on_each_pair's_order": {"agree": 0, "disagree": 0, "too_close_to_tell": 1}, "mean_difference": 0.165, "mean_absolute_difference_as_percent_of_the_mean_size": 11.7, "mean_absolute_difference_in_changes_between_members_as_percent_of_their_mean_size": null}}}, {"quantity": "the reverse barrier, in eV", "methods_and_checks": ["Plane-wave PAW DFT, with waves that fade out about a cutoff of 510 eV and end at 561, the one k-point (¼, ¼, ¼) and 0.01 eV of Gaussian smearing. A learned potential proposed each route, and r²SCAN and HSE06 each relaxed its ends and its elastic band, unless a member's note says otherwise. The other hybrids are single points on HSE06's path, and the other functionals on r²SCAN's. Each member has its own lowest route, so the partner atoms can differ, as well as what the series changes. A route has a start and an end. Each is this route's own local minimum, with the reactants or the products side by side, and their lowest form can lie well under it. A site alone was relaxed once from the clean stack's structure, with no search for lower forms. Against 10 measured activation energies of H₂'s reaction with dangling bonds and of the H's loss, with zero-point terms, HSE06 was 0.35 eV off on average (16% of their size). That missed our marks, but beat predicting no change between like cases. The others' mean misses were: HISS 0.36 eV (17%), r²SCAN 0.39 eV (18%). At the Si and Ge of a channel, its barriers counted from H₂ in the gas were on average 0.33 eV too low (21%), and its energies to free an H atom 0.48 eV too high (18%). Some of the measured barriers count from H₂ dissolved in the oxide, which could move that first error by 0.1 eV (6%) either way. Those are all in Si, SiGe, SiC or SiO₂, and no other material's, passivant's or step's energy was checked."], "members": [{"member": "0%: a vacancy of O, with orthorhombic HfO₂", "note": "In HSE06 and r²SCAN an atom over 5 Å away moves by over 0.4 Å between the ends, so the energies may include a change in the stack itself. In r²SCAN another route's end, with the products placed otherwise, lies 0.09 eV under this one's, so the barrier from there is that much higher. HSE06's start relaxed to another structure than r²SCAN's, with an atom over 0.7 Å away, so their reaction energies and the barriers from there can't be compared.", "HSE06": 2.41, "HISS": 2.66, "r²SCAN": 2.54, "r²SCAN+rVV10": 2.52, "RPBE": 2.28}, {"member": "50%: a vacancy of O, with orthorhombic Hf₀.₅Zr₀.₅O₂", "note": "In HSE06 and r²SCAN an atom over 5 Å away moves by over 0.4 Å between the ends, so the energies may include a change in the stack itself. In r²SCAN another route's end, with the products placed otherwise, lies 0.10 eV under this one's, so the barrier from there is that much higher. HSE06's start relaxed to another structure than r²SCAN's, with an atom over 0.7 Å away, so their reaction energies and the barriers from there can't be compared.", "HSE06": 2.41, "HISS": 2.67, "r²SCAN": 2.55, "r²SCAN+rVV10": 2.52, "RPBE": 2.3}], "agreement": {"margin": 0.05, "all methods": {"on_each_member's_sign": {"agree": 2, "disagree": 0}, "on_each_pair's_order": {"agree": 0, "disagree": 0, "too_close_to_tell": 1}}, "HISS against HSE06": {"on_each_member's_sign": {"agree": 2, "disagree": 0}, "on_each_pair's_order": {"agree": 0, "disagree": 0, "too_close_to_tell": 1}, "mean_difference": 0.255, "mean_absolute_difference_as_percent_of_the_mean_size": 10.6, "mean_absolute_difference_in_changes_between_members_as_percent_of_their_mean_size": null}, "r²SCAN against HSE06": {"on_each_member's_sign": {"agree": 2, "disagree": 0}, "on_each_pair's_order": {"agree": 0, "disagree": 0, "too_close_to_tell": 1}, "mean_difference": 0.135, "mean_absolute_difference_as_percent_of_the_mean_size": 5.6, "mean_absolute_difference_in_changes_between_members_as_percent_of_their_mean_size": null}, "r²SCAN+rVV10 against HSE06": {"on_each_member's_sign": {"agree": 2, "disagree": 0}, "on_each_pair's_order": {"agree": 0, "disagree": 0, "too_close_to_tell": 1}, "mean_difference": 0.11, "mean_absolute_difference_as_percent_of_the_mean_size": 4.6, "mean_absolute_difference_in_changes_between_members_as_percent_of_their_mean_size": null}, "RPBE against HSE06": {"on_each_member's_sign": {"agree": 2, "disagree": 0}, "on_each_pair's_order": {"agree": 0, "disagree": 0, "too_close_to_tell": 1}, "mean_difference": -0.12, "mean_absolute_difference_as_percent_of_the_mean_size": 5.0, "mean_absolute_difference_in_changes_between_members_as_percent_of_their_mean_size": null}}}, {"quantity": "the reaction energy, in eV", "methods_and_checks": ["Plane-wave PAW DFT, with waves that fade out about a cutoff of 510 eV and end at 561, the one k-point (¼, ¼, ¼) and 0.01 eV of Gaussian smearing. A learned potential proposed each route, and r²SCAN and HSE06 each relaxed its ends and its elastic band, unless a member's note says otherwise. The other hybrids are single points on HSE06's path, and the other functionals on r²SCAN's. Each member has its own lowest route, so the partner atoms can differ, as well as what the series changes. A route has a start and an end. Each is this route's own local minimum, with the reactants or the products side by side, and their lowest form can lie well under it. A site alone was relaxed once from the clean stack's structure, with no search for lower forms. Against 10 measured activation energies of H₂'s reaction with dangling bonds and of the H's loss, with zero-point terms, HSE06 was 0.35 eV off on average (16% of their size). That missed our marks, but beat predicting no change between like cases. The others' mean misses were: HISS 0.36 eV (17%), r²SCAN 0.39 eV (18%). At the Si and Ge of a channel, its barriers counted from H₂ in the gas were on average 0.33 eV too low (21%), and its energies to free an H atom 0.48 eV too high (18%). Some of the measured barriers count from H₂ dissolved in the oxide, which could move that first error by 0.1 eV (6%) either way. Those are all in Si, SiGe, SiC or SiO₂, and no other material's, passivant's or step's energy was checked."], "members": [{"member": "0%: a vacancy of O, with orthorhombic HfO₂", "note": "The two functionals' paths differ, so only the values on HSE06's are given here. In HSE06 and r²SCAN an atom over 5 Å away moves by over 0.4 Å between the ends, so the energies may include a change in the stack itself. In r²SCAN another route's end, with the products placed otherwise, lies 0.09 eV under this one's, so the barrier from there is that much higher. HSE06's start relaxed to another structure than r²SCAN's, with an atom over 0.7 Å away, so their reaction energies and the barriers from there can't be compared.", "HSE06": -0.99, "HISS": -1.09}, {"member": "50%: a vacancy of O, with orthorhombic Hf₀.₅Zr₀.₅O₂", "note": "The two functionals' paths differ, so only the values on HSE06's are given here. In HSE06 and r²SCAN an atom over 5 Å away moves by over 0.4 Å between the ends, so the energies may include a change in the stack itself. In r²SCAN another route's end, with the products placed otherwise, lies 0.10 eV under this one's, so the barrier from there is that much higher. HSE06's start relaxed to another structure than r²SCAN's, with an atom over 0.7 Å away, so their reaction energies and the barriers from there can't be compared.", "HSE06": -1.0, "HISS": -1.1}], "agreement": {"margin": 0.05, "HISS against HSE06": {"on_each_member's_sign": {"agree": 2, "disagree": 0}, "on_each_pair's_order": {"agree": 0, "disagree": 0, "too_close_to_tell": 1}, "mean_difference": -0.1, "mean_absolute_difference_as_percent_of_the_mean_size": 10.1, "mean_absolute_difference_in_changes_between_members_as_percent_of_their_mean_size": null}}}, {"quantity": "the top's height over the separated reactants, with the site neutral, any molecule in the gas and any carrier at the band edge of the material that each member names, in eV", "methods_and_checks": ["Plane-wave PAW DFT, with waves that fade out about a cutoff of 510 eV and end at 561, the one k-point (¼, ¼, ¼) and 0.01 eV of Gaussian smearing. A learned potential proposed each route, and r²SCAN and HSE06 each relaxed its ends and its elastic band, unless a member's note says otherwise. The other hybrids are single points on HSE06's path, and the other functionals on r²SCAN's. Each member has its own lowest route, so the partner atoms can differ, as well as what the series changes. A route has a start and an end. Each is this route's own local minimum, with the reactants or the products side by side, and their lowest form can lie well under it. A site alone was relaxed once from the clean stack's structure, with no search for lower forms. Against 10 measured activation energies of H₂'s reaction with dangling bonds and of the H's loss, with zero-point terms, HSE06 was 0.35 eV off on average (16% of their size). That missed our marks, but beat predicting no change between like cases. The others' mean misses were: HISS 0.36 eV (17%), r²SCAN 0.39 eV (18%). At the Si and Ge of a channel, its barriers counted from H₂ in the gas were on average 0.33 eV too low (21%), and its energies to free an H atom 0.48 eV too high (18%). Some of the measured barriers count from H₂ dissolved in the oxide, which could move that first error by 0.1 eV (6%) either way. Those are all in Si, SiGe, SiC or SiO₂, and no other material's, passivant's or step's energy was checked."], "members": [{"member": "0%: a vacancy of O, with orthorhombic HfO₂", "note": "In HSE06 and r²SCAN an atom over 5 Å away moves by over 0.4 Å between the ends, so the energies may include a change in the stack itself. In r²SCAN another route's end, with the products placed otherwise, lies 0.09 eV under this one's, so the barrier from there is that much higher. HSE06's start relaxed to another structure than r²SCAN's, with an atom over 0.7 Å away, so their reaction energies and the barriers from there can't be compared.", "HSE06": 1.2, "HISS": 1.32, "r²SCAN": 0.92, "r²SCAN+rVV10": 0.68, "RPBE": 1.37}, {"member": "50%: a vacancy of O, with orthorhombic Hf₀.₅Zr₀.₅O₂", "note": "In HSE06 and r²SCAN an atom over 5 Å away moves by over 0.4 Å between the ends, so the energies may include a change in the stack itself. In r²SCAN another route's end, with the products placed otherwise, lies 0.10 eV under this one's, so the barrier from there is that much higher. HSE06's start relaxed to another structure than r²SCAN's, with an atom over 0.7 Å away, so their reaction energies and the barriers from there can't be compared.", "HSE06": 1.18, "HISS": 1.3, "r²SCAN": 0.89, "r²SCAN+rVV10": 0.66, "RPBE": 1.33}], "agreement": {"margin": 0.05, "all methods": {"on_each_member's_sign": {"agree": 2, "disagree": 0}, "on_each_pair's_order": {"agree": 0, "disagree": 0, "too_close_to_tell": 1}}, "HISS against HSE06": {"on_each_member's_sign": {"agree": 2, "disagree": 0}, "on_each_pair's_order": {"agree": 0, "disagree": 0, "too_close_to_tell": 1}, "mean_difference": 0.12, "mean_absolute_difference_as_percent_of_the_mean_size": 10.1, "mean_absolute_difference_in_changes_between_members_as_percent_of_their_mean_size": null}, "r²SCAN against HSE06": {"on_each_member's_sign": {"agree": 2, "disagree": 0}, "on_each_pair's_order": {"agree": 0, "disagree": 0, "too_close_to_tell": 1}, "mean_difference": -0.285, "mean_absolute_difference_as_percent_of_the_mean_size": 23.9, "mean_absolute_difference_in_changes_between_members_as_percent_of_their_mean_size": null}, "r²SCAN+rVV10 against HSE06": {"on_each_member's_sign": {"agree": 2, "disagree": 0}, "on_each_pair's_order": {"agree": 0, "disagree": 0, "too_close_to_tell": 1}, "mean_difference": -0.52, "mean_absolute_difference_as_percent_of_the_mean_size": 43.7, "mean_absolute_difference_in_changes_between_members_as_percent_of_their_mean_size": null}, "RPBE against HSE06": {"on_each_member's_sign": {"agree": 2, "disagree": 0}, "on_each_pair's_order": {"agree": 0, "disagree": 0, "too_close_to_tell": 1}, "mean_difference": 0.16, "mean_absolute_difference_as_percent_of_the_mean_size": 13.4, "mean_absolute_difference_in_changes_between_members_as_percent_of_their_mean_size": null}}}]}